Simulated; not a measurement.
{"formula": "LiBaSb", "space_group": "P6_3/mmc", "property": "refractive index and optical absorption", "method": {"name": "r²SCAN+rVV10 by independent particles, moved to HSE06's gap, without excitons, local fields, phonons or spin–orbit coupling", "program": "dft", "known_error": "In our tests on 54 crystals with direct gaps over 1.2 eV, it missed the refractive index measured below the gap by 3% on average, while Abbe numbers were about a quarter too high, and absorption near the edge was often only half the measured."}, "notes": ["If p, d or f levels of Sb form a band edge, spin–orbit coupling mixes them, which can shrink the spread between polarisations.", "The onsets share the error of HSE06's gap. In our tests on 150 semiconductors to which it gave 1 to 4 eV, HSE06 missed the measured gap by 0.3 eV on average, and was up to about 1 eV too narrow in ionic ones.", "The remaining notes are on the crystal's structure and ground state.", "Without spin–orbit coupling, a narrow gap in r²SCAN+rVV10 of a compound of Sb, Te, Hg or Tl can be too wide as well as too narrow.", "With spin–orbit coupling a gap in r²SCAN+rVV10 is usually too narrow, so it needn't be nearer the real one than the gap without."], "caution": "Some of these results are doubtful; see the notes after them.", "values": {"refractive_index_at_long_wavelengths": 2.91, "electronic_permittivity": 8.49, "refractive_index_at_589_nm": 3.94, "refractive_index_at_589_nm_by_polarisation": {"across c": 4.04, "along c": 3.73}, "birefringence_at_long_wavelengths": 0.156, "birefringence_at_589_nm": 0.309, "abbe_number": null, "onset_of_direct_absorption_at_1_per_μm_eV": 1.48, "onset_above_band_gap_eV": 0.23, "onset_of_direct_absorption_at_10_per_μm_eV": 2.05, "direct_absorption_at_589_nm_per_μm": 13, "efficiency_of_an_ideal_solar_cell_0.5_μm_thick_by_direct_absorption_percent": 25.3}, "structure": {"cell": {"a": 4.905, "c": 9.107}, "sites": [["Li", "2c", "1/3", "2/3", 0.25], ["Ba", "2a", 0, 0, 0], ["Sb", "2d", "1/3", "2/3", 0.75]], "relaxed_in": "r²SCAN+rVV10", "starting_structure": "a measured one from the Crystallography Open Database"}, "ground_state": {"method": "r²SCAN+rVV10", "program": "dft", "energy_above_hull_meV_per_atom": 0, "magnetic_order": "none"}, "notes_on_the_results": {"notes": ["Every transition is moved up by 0.23 eV, which makes the least direct gap 1.45 eV, as in HSE06. The band gap in HSE06 is 1.26 eV, and without phonons nothing is absorbed between the two.", "The transition across r²SCAN+rVV10's least direct gap, at Γ, is allowed: its Kane energy 2|p|²/m is 2.95 eV, as a mean over polarisations (0.00 across c and 8.8 along c). That is summed over the 3 transitions within about 0.03 eV of the lowest.", "Some polarisation reaches 1 per μm at 1.45 eV, and at 1.97 eV all of them do, a spread of 0.52 eV. By axis, it is first reached at 1.97 eV across c and 1.45 eV along c.", "Up to 8 eV, the mean ε₂, smoothed, has peaks of 13 at 2.7 eV, 9.2 at 4.3 eV and 9.1 at 5.4 eV.", "Light of 589 nm lies above the direct gap, so the index there is the real part of a complex one, which we haven't tested and which can change fast with the wavelength. The mean index rises by 0.4428 from 656 to 486 nm, for an Abbe number of 6.6, which doesn't count, since the crystal absorbs at or near those wavelengths.", "Sunlight (AM1.5G) offers 37.3 mA/cm² above the band gap of 1.26 eV, of which a film 500 nm thick on a mirror, with no reflection at its front, absorbs 28.9 by direct transitions. With only the radiative loss of a perfect absorber with that gap, a film's efficiency would be 25.3%.", "Spin–orbit coupling, which is left out, narrows the least direct gap by 0.21 eV, and may move the onsets by as much."]}, "run_times": {"this_property": ["HSE06 single point with band energies (6 atoms, 108 k-points, bands at 1 k-point): 15 s on 16 vCPUs (AMD EPYC).", "r²SCAN+rVV10 single point with independent-particle optics, 2 runs (6 atoms, 108 k-points): 12 s (1 k-point for the optics, 21 empty bands) and 2.0 min (44 empty bands) on 4 vCPUs (AMD EPYC).", "Together these used 13 vCPU-minutes."]}}